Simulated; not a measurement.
{"formula": "Li2Nb4O11", "space_group": "C2/m", "property": "Seebeck coefficient against doping and temperature", "of": {"carriers": "electrons"}, "method": {"name": "Boltzmann equation at a constant relaxation time, on HSE06's bands with spin–orbit coupling, as our own script fitted them to its levels and r²SCAN's", "program": "The DFT code and BoltzTraP2 26.3.1", "known_error": "In our only tests with gaps over 1 eV in r²SCAN, on three oxides and TiCoSb, whose gaps reach 2.2 eV, it fell short of all 14 measured coefficients, typically by a third."}, "notes": ["BoltzTraP2 interpolated the bands from 181 k-points that symmetry leaves distinct, and misses further points near the edges by about 1 meV.", "Each mass is that of one parabolic band with as many electrons and the same conductivity or Seebeck coefficient.", "While one sign of carrier conducts, the coefficient depends on how the relaxation time changes with energy, and not on its length. The second set of values has scattering in proportion to the density of states, which in doped crystals missed measurements by more, nearly always falling short, and sometimes had the wrong sign.", "The highest power factor is sought among the dopings of 10¹⁷ to 10²¹ per cm³ that give the coefficient the carriers' own sign, and leave the Fermi level within 0.5 eV of the gap.", "Doping only moves the Fermi level in the static crystal's bands, which is crude at 10²¹ per cm³. Phonon drag and polarons are left out, and whether the crystal can be so doped or so heated isn't calculated.", "The remaining notes are on the crystal's structure and ground state.", "In a wide-gap oxide of Ti, V, Nb, Ta, Mo or W, the gap in r²SCAN+rVV10 is typically 0 to 15% below the measured edge of absorption, by our tests."], "caution": "Some of these results are doubtful; see the notes after them.", "structure": {"cell": {"a": 15.499, "b": 3.735, "c": 9.365, "beta": 124.78}, "sites": [["Li", "4i", 0.0991, 0, 0.7317], ["Nb", "4i", 0.1509, 0, 0.1342], ["Nb", "4i", 0.3667, 0, 0.57], ["O", "2a", 0, 0, 0], ["O", "4i", 0.1688, 0, 0.4166], ["O", "4i", 0.1685, 0, 0.9676], ["O", "4i", 0.3127, 0, 0.3338], ["O", "4i", 0.348, 0, 0.788], ["O", "4i", 0.4966, 0, 0.3301]], "relaxed_in": "r²SCAN+rVV10", "starting_structure": "a calculated one from the Materials Project"}, "values": {"net_doping_per_cm3": [1e+18, 1e+19, 1e+20, 1e+21], "seebeck_coefficient_microvolt_per_K": {"300 K": [-602, -404, -206, -42], "600 K": [-662, -464, -266, -77], "900 K": [-694, -496, -297, -100]}, "seebeck_coefficient_with_scattering_by_density_of_states_microvolt_per_K": {"300 K": [-587, -389, -194, -34], "600 K": [-651, -452, -255, -86], "900 K": [-693, -495, -297, -116]}, "seebeck_coefficient_by_axis_microvolt_per_K": {"best conducting": {"300 K": [-605, -407, -210, -52], "600 K": [-671, -473, -275, -89], "900 K": [-705, -506, -308, -111]}, "second": {"300 K": [-593, -395, -196, -1], "600 K": [-635, -436, -236, -16], "900 K": [-652, -453, -253, -30]}, "third": {"300 K": [-545, -348, -162, -59], "600 K": [-643, -445, -252, -69], "900 K": [-681, -482, -285, -83]}}, "conductivity_over_relaxation_time_1e18_per_ohm_m_s": {"300 K": [0.019, 0.19, 1.9, 16], "600 K": [0.018, 0.18, 1.7, 15], "900 K": [0.016, 0.16, 1.6, 14]}, "conductivity_over_relaxation_time_by_axis_1e18_per_ohm_m_s": {"best conducting": {"300 K": [0.042, 0.42, 4.2, 38], "600 K": [0.04, 0.4, 4.0, 37], "900 K": [0.038, 0.38, 3.8, 36]}, "second": {"300 K": [0.016, 0.16, 1.6, 9.0], "600 K": [0.013, 0.13, 1.2, 7.0], "900 K": [0.01, 0.099, 0.95, 5.6]}, "third": {"300 K": [7.8e-05, 0.00076, 0.0062, 0.048], "600 K": [5.3e-05, 0.00053, 0.005, 0.041], "900 K": [4.5e-05, 0.00045, 0.0044, 0.036]}}, "fermi_level_above_the_conduction_band_bottom_eV": {"300 K": [-0.13, -0.07, 0.0, 0.15], "600 K": [-0.29, -0.17, -0.05, 0.15], "900 K": [-0.48, -0.3, -0.11, 0.14]}, "conductivity_mass_in_electron_masses": {"300 K": [1.5, 1.5, 1.5, 1.8], "600 K": [1.6, 1.6, 1.6, 1.9], "900 K": [1.7, 1.8, 1.8, 2.0]}, "seebeck_mass_in_electron_masses": {"300 K": [2.3, 2.3, 2.2, 1.4], "600 K": [1.8, 1.8, 1.8, 1.3], "900 K": [1.6, 1.6, 1.5, 1.2]}, "highest_power_factor_over_relaxation_time_1e10_W_per_m_K2_s": {"300 K": 8.5, "600 K": 15, "900 K": 19}, "doping_at_that_power_factor_per_cm3": {"300 K": 2e+20, "600 K": 3e+20, "900 K": 4e+20}, "seebeck_coefficient_at_that_power_factor_microvolt_per_K": {"300 K": -171, "600 K": -178, "900 K": -182}, "gap_of_these_bands_eV": 4.19}, "ground_state": {"method": "r²SCAN+rVV10", "program": "dft", "energy_above_hull_meV_per_atom": 111, "magnetic_order": "none"}, "notes_on_the_results": {"notes": ["The bands are r²SCAN's, corrected by a fit to HSE06's own levels at 41 k-points. Near the edges the fit misses a point that is left out of it by about 2 meV, on average.", "The bands have a gap of 4.19 eV, against a gap of 3.15 eV in r²SCAN with spin–orbit coupling.", "Within 0.3 eV of their bottom, the conduction bands have minima at the zone-boundary point k = (0, 0, 0.5) (one valley). Here k is in the reciprocal axes of the conventional cell. Valleys with a barrier of under 15 meV between them count as one.", "The values without an axis are for grains of all orientations side by side. In so low a symmetry the axes are the conductivity's principal ones, which are found anew at each doping and temperature. It can conduct under 5% as well along the third as it does at best, so the coefficient there is of little use.", "The remaining notes are on the crystal's structure and ground state.", "Another structure of this formula, one from the Materials Project in space group C2/c, lies 56 meV per atom below the crystal."]}, "run_times": {"this_property": ["r²SCAN single point (17 atoms, 40 k-points): 8 s on 4 vCPUs (AMD EPYC).", "r²SCAN single point (17 atoms, 160 k-points): 11 s on 16 vCPUs (AMD EPYC).", "r²SCAN single point with band energies (17 atoms, 40 k-points, bands at 105 k-points): 10 s on 16 vCPUs (AMD EPYC).", "r²SCAN single point with band energies (17 atoms, 40 k-points, bands at 31 k-points): 13 s on 4 vCPUs (AMD EPYC).", "r²SCAN+SOC single point with band energies, 5 runs (17 atoms, 40 k-points): from 7 s (bands at 11 k-points) to 53 s (bands at 80 k-points) on 16 vCPUs, summing to 2.5 min.", "Gaussian-process model of a hybrid's correction to the bands, 3 runs: 2 s each on 4 vCPUs (AMD EPYC), summing to 6 s.", "HSE06+SOC single point with band energies, 2 runs (17 atoms, 24 k-points, light settings): 2.4 min (bands at 12 k-points) and 7.5 min (bands at 18 k-points) on 16 vCPUs (Intel Xeon).", "BoltzTraP2, band interpolation and Boltzmann transport (17 atoms, 11 bands, 181 irreducible k-points): 4 s on 4 vCPUs (AMD EPYC).", "BoltzTraP2, band interpolation and search for valleys (17 atoms, 11 bands, 181 irreducible k-points): 2 s on 4 vCPUs (AMD EPYC).", "Together these used 3.4 vCPU-hours."]}}